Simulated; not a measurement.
{"formula": "PtCu3Zn", "space_group": "C2/m", "property": "optical response and colour of a metal", "method": {"name": "r²SCAN", "program": "dft", "known_error": "In our tests on 21 metals, its reflectance near 633 nm missed the measured one by 4 percentage points in the median, but by 19 to 28 in copper, TiN and AuAl₂, and in an earlier test by 38 in VN."}, "notes": ["The spectrum is that of independent particles, without local fields or spin–orbit coupling. The free electrons' damping isn't calculated, but taken as 0.1 eV. The transitions between bands are smeared by 0.1 eV, and their lifetimes, which would smooth peaks and dips, are left out.", "A reflectance is a flat surface's at normal incidence, and the colour is that of its mirror reflection in daylight. They and ε are means over polarisations. The film is free-standing and has that mean ε, and the sunlight is AM1.5G. The sphere is far smaller than the wavelength, and a value for a range is a mean over photon energy.", "r²SCAN puts the filled d bands of Cu too high, so any transitions from them begin too low, in a true metal by some tenths of an eV.", "The lowest plasmon is taken as the first energy at which ε₁ rises through zero with an ε₂ under 2, or under 5 if that zero is sharp."], "structure": {"cell": {"a": 8.198, "b": 3.723, "c": 8.318, "beta": 90.33}, "sites": [["Pt", "4i", 0.2462, 0, 0.2506], ["Cu", "4i", 0.0539, 0, 0.6415], ["Cu", "4i", 0.1465, 0, 0.9484], ["Cu", "4i", 0.353, 0, 0.5463], ["Zn", "4i", 0.451, 0, 0.8467]], "relaxed_in": "r²SCAN", "starting_structure": "a calculated one from the Alexandria database"}, "values": {"unscreened_plasma_energy_of_free_electrons_eV": 6.79, "least_unscreened_plasma_energy_over_polarisations_eV": 6.41, "polarisation_of_plasmon_and_onset": "in the direction in which the crystal conducts best", "lowest_plasmon_eV": null, "interband_onset_eV": null, "reflectance_percent": {"450 nm": 56, "550 nm": 60, "633 nm": 66, "650 nm": 67}, "permittivity_at_633_nm": {"ε1": -9.9, "ε2": 12}, "interband_ε2": {"0.5 eV": 85, "0.75 eV": 48, "1 eV": 23, "1.25 eV": 13, "1.5 eV": 12, "2 eV": 12, "3 eV": 8.6, "5 eV": 6.3}, "plasmonic_quality_−ε1/ε2_at_633_nm": 0.81, "colour_CIELAB": {"L*": 82, "a*": 2, "b*": 5, "C*": 5}, "sunlight_absorbed_by_an_opaque_piece_percent": 27, "daylight_through_a_10_nm_film_percent": 33, "width_of_hyperbolic_range_eV": 0.0, "absorption_of_a_small_sphere_in_water_um2_per_um3": {"400 to 700 nm": 23, "700 to 1350 nm": 3.5}, "mean_interband_ε2_from_800_to_2500_nm": 32}, "ground_state": {"method": "r²SCAN", "program": "dft", "energy_above_hull_meV_per_atom": 61, "magnetic_order": "none"}, "notes_on_the_results": {"notes": ["The free electrons' plasma energy is 6.79 eV (7.2 at 13° from a, 6.7 along b and 6.4 at 12° from c). The plasmon is given for light polarised in the direction in which the crystal conducts best. That polarisation's ε₁ first rises through zero at 9.65 eV, but with an ε₂ of 2.7 that is too damped to count as a plasmon. With such a loss a zero counts only if its width is under a fifth of its energy, and this one's width is 8.13 eV. That polarisation has no plasmon up to 24 eV.", "For light polarised in the direction in which the crystal conducts best, the ε₂ of the transitions between bands is already over 1 at 0.3 eV, the lowest energy that is looked at, so no onset is given.", "At 633 nm, depending on the polarisation, the reflectance runs from 64 to 67%, a contrast of 3 points.", "The absorption of a small sphere of it in water has no strong, clear peak between 0.5 and 5 eV, but rises to 65 μm² per μm³ by 5 eV. The sphere's plasmon needs ε₁ near −3.5 and a small ε₂.", "From 4.65 eV to 5.41 eV, ε₁ is negative for one polarisation and positive for another. But to count as hyperbolic it has to be larger in size than ε₂ in both, and no such range is 0.05 eV wide. Within that stretch it comes nearest at 5.00 eV, where ε is −0.69 + 6.5i nearly perpendicular to the bc plane and 0.38 + 6.2i at 4° from c."]}, "run_times": {"this_property": ["r²SCAN single point with independent-particle optics (10 atoms, 576 k-points, 144-point k-mesh for the optics, 140 bands, k·p interpolation between the k-points): 49 s on 16 vCPUs (AMD EPYC)."]}}